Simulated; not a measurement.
{"formula": "HgAsP", "space_group": "R3m", "property": "surface energy and band edges", "of": {"face": "(0 0 0 1)", "terminations": ["P, with As at 1.31 Å beneath it as cut", "Hg, with As at 3.06 Å beneath it as cut"]}, "method": {"name": "r²SCAN+rVV10 on a slab", "program": "dft"}, "notes": ["The cut breaks no bond between nearest neighbours.", "The slab's two sides differ, so its energy and stress are their means, and any pair of numbers is in the order of the terminations.", "The slab is bare and stoichiometric. A learned potential (PET-OMat) chose its cut.", "The values leave out spin–orbit coupling.", "The remaining notes are on the crystal's structure and ground state.", "Without spin–orbit coupling, a narrow gap in r²SCAN+rVV10 of a compound of Sb, Te, Hg or Tl can be too wide as well as too narrow."], "caution": "Some of these results are doubtful; see the notes after them.", "values": {"mean_surface_energy_J_per_m2": null, "ionisation_energy_eV": null, "electron_affinity_eV": null}, "structure": {"cell": {"a": 3.413, "c": 22.104}, "sites": [["Hg", "3a", 0, 0, 0], ["As", "3a", 0, 0, 0.1948], ["P", "3a", 0, 0, 0.4689]], "relaxed_in": "r²SCAN+rVV10", "starting_structure": "a calculated one from the Alexandria database", "slab": {"atoms": 9, "thickness_A": 22.1, "surface_cell": {"a": 3.41, "b": 3.41, "gamma": 60.0}}}, "ground_state": {"method": "r²SCAN+rVV10", "program": "dft", "energy_above_hull_meV_per_atom": 63, "magnetic_order": "none"}, "notes_on_the_results": {"notes": ["As cut, the slab seems to have an electric field inside, from a polar cut or from charge that passes between its sides, and it wasn't relaxed. Another termination of this face needn't have one. Such a field tilts a slab's levels, and makes its energy depend on its thickness. So its figures are unreliable, and none is given as a value.", "The remaining notes are on the crystal's structure and ground state.", "The crystal's relaxation began in space group Cm with 3 atoms in the primitive cell, and ended within 0.03 Å of the higher symmetry of space group R3m."], "on_the_method": {"known_error": "None applies, since it gives no value."}}, "run_times": {"this_property": ["The learned potential PET-OMat, first guess at the structure, which DFT may not use (3 atoms): 10 s on 4 vCPUs (AMD EPYC).", "The learned potential PET-OMat, screening and relaxations of candidate slabs (at most 128 atoms, 12 faces): 1.7 min on 16 vCPUs (AMD EPYC).", "r²SCAN+rVV10 single point, 2 runs (9 atoms, 81 k-points, cell with vacuum): 23 to 26 s each on 4 vCPUs (AMD EPYC).", "r²SCAN+rVV10 single point (3 atoms, 405 k-points): 9 s on 4 vCPUs (AMD EPYC).", "r²SCAN+rVV10 single point with band energies, 2 runs (3 atoms, bands at 1 k-point): 10 s (200 k-points) and 13 s (300 k-points) on 4 vCPUs (AMD EPYC).", "HSE06 single point with band energies (3 atoms, 200 k-points, bands at 7 k-points): 30 s on 16 vCPUs (AMD EPYC).", "Together these used 42 vCPU-minutes.", "These runs were for 2 cuts of its faces together."]}}